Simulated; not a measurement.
{"formula": "YCrF6", "space_group": "Fm-3m", "property": "electronic permittivity and Born charges", "method": {"name": "HSE06 perturbation theory, with the ions held, on the structure from r²SCAN+U (U = 1 eV on Cr), in its magnetic order and averaged over that order's domains", "program": "dft", "known_error": "In our tests of HSE06 on 15 magnetic insulators, beside four in which it gave no value or didn't finish, the electronic permittivity was typically 6% from the measured one, and no crystal's mean error was much over 10%, except in two compounds of Eu, whose values were 20 and 51% too high."}, "notes": ["The indices and the reflectance, at normal incidence, hold well below the gap and above the vibrations, and the polarisability is by Clausius and Mossotti's relation.", "Tensors have x along a and y in the plane of a and b, and a Born tensor is that of the atom at its site's listed position, with a row for each direction of the field.", "The remaining notes are on the crystal's structure and ground state.", "In our tests on five chlorides and bromides, the gap in r²SCAN with a U was up to 1.5 eV too narrow. We have tested no fluoride, whose gap may be several eV too narrow.", "r²SCAN+U can choose the wrong magnetic order, or give one to a crystal that really has none."], "caution": "Some of these results are doubtful; see the notes after them.", "values": {"electronic_permittivity": 2.03, "refractive_index": 1.43, "principal_refractive_indices": [1.426, 1.426, 1.426], "birefringence": 0.0, "reflectance_below_the_gap": 0.031, "electronic_polarisability_Å3_per_formula_unit": 8.29, "electronic_permittivity_tensor": [[2.03, 0, 0], [0, 2.03, 0], [0, 0, 2.03]], "born_charges_e": [{"site": "Y", "mean": 3.91}, {"site": "Cr", "mean": 3.35}, {"site": "F", "mean": -1.21, "tensor": [[-2.44, 0, 0], [0, -0.59, 0], [0, 0, -0.59]]}]}, "structure": {"cell": {"a": 8.153}, "sites": [["Y", "4a", 0, 0, 0], ["Cr", "4b", 0.5, 0.5, 0.5], ["F", "24e", 0.266, 0, 0]], "relaxed_in": "r²SCAN+U (U = 1 eV on Cr)", "starting_structure": "a calculated one, made by putting other elements into a structure from the Materials Project or the Crystallography Open Database and relaxing it with the learned potential PET-OMat"}, "ground_state": {"method": "r²SCAN+U", "program": "dft", "energy_above_hull_meV_per_atom": 47, "magnetic_order": "antiferromagnetic"}, "notes_on_the_results": {"notes": ["The structure's stability wasn't tested in HSE06. In r²SCAN+U a vibration at Γ is imaginary, at 29i cm⁻¹."]}, "run_times": {"this_property": ["HSE06 single point (16 atoms, 8 k-points, spin-polarised): 14 s on 16 vCPUs (Intel Xeon).", "HSE06 DFPT permittivity and Born charges with their ground state (16 atoms, 8 k-points, spin-polarised): 2.3 min on 16 vCPUs (Intel Xeon).", "Together these used 40 vCPU-minutes."]}}